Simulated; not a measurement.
{"property": "core-level binding energies and their shifts (XPS)", "surface": "bare amorphous HfO₂", "species": "H2O (water), after a reaction on the surface. It is split into OH (bonded to the surface's Hf) and H (bonded to the surface's O). Within the adsorbate 1 O–H bond opened.", "structure_from": "r²SCAN+rVV10 in our DFT code relaxed it, after a search with a learned potential. That search was for the whole adsorbate and met this product on the way, so other products may lie lower, and the barrier to it wasn't calculated. In that functional it lies at -1.89 eV from the clean slab and the free adsorbate.", "series": ["Core levels of the products of the adsorption of the hydrides of C, N, O and F on bare amorphous HfO₂, changing the element", "Core levels of the products of the adsorption of water and the alcohols, ROH, on bare amorphous HfO₂, changing the group R", "Core levels of the products of the adsorption of OHx on bare amorphous HfO₂, changing the number of H", "Core levels of the products of the adsorption of oxidants on bare amorphous HfO₂, changing the oxidant", "Core levels of the products of the adsorption of H2O on bare HfO₂, changing its form and face", "Core levels of the products of the adsorption of H2O on amorphous HfO₂, changing how the surface is ended"], "slab": "The slab was cut from a glass that the learned potential PET-MAD-S 1.6 quenched from the melt, and that r²SCAN+rVV10 relaxed to zero stress. Its lower part is held, and carries three split water molecules. That potential placed the water, and annealed the slab, and r²SCAN+rVV10 then chose among several forms. Here its cell has 60 O, 28 Hf and 8 H in all, on 1.19 nm², which makes 0.84 of the added species per nm². This is one patch of 1.2 nm² of one glass, whose sites differ from each other and from other patches'.", "definition": "A binding energy is the energy that takes one electron out of that atom's core shell, with the other electrons relaxed and the nuclei held, as in the main line of an X-ray photoelectron spectrum (XPS). It counts from the clean face's vacuum level, with the substrate's own lines held where they are on the clean face, as spectra are aligned in practice. A measured spectrum counts from the sample's Fermi level, and so lies several eV lower, so it's the distances between the lines here, the substrate's included, that compare with one. A shift is this line less the other, so that a positive one is a higher binding energy. Its initial-state part is the change in the depth of the shell's Kohn–Sham level without a hole, and its final-state part is the rest, which is negative where the hole is better screened. Satellites, multiplets and vibrations are left out.", "method": "Plane-wave PAW DFT in VASP 6.6.1, in r²SCAN, HSE06 and PBEsol, all on that one structure, with a cutoff of 450 eV, real-space projectors, Gaussian smearing of 0.05 eV, the Γ point, and the Coulomb kernel cut off across the vacuum. The PAW files are O, Hf_sv_GW and H. Each energy is the difference of two self-consistent total energies, with and without the hole (ΔSCF). The hole is spherical and has no spin, and the rest of the core is frozen. The runs have no spin. The electron leaves the slab. Our own classical correction turns the thin slab, with a hole in every cell, into a thick solid with one hole. It treats the hole as a charge in a layered dielectric (after Komsa and Pasquarello, Phys. Rev. Lett. 110, 095505, 2013), whose permittivity is the slab's own answer to a field in r²SCAN. With a hole the bands' fillings are held, with few or no empty bands, so VASP's warnings of too few bands and of their order are expected. The energy is minimised until a step gains under 3 meV, or for at most 16 steps (twice, if those still gain over 30), in PBEsol from the ground state's orbitals, and then in each other functional from the last one's. That aims at the state which grows out of the ground state, though where the hole pulls an empty level down, electrons can drift into it. Charges are Bader's, from critic2, and count the hole's own. They're only a rough guide to a shift, since a hole makes its atom's basin swell, and the border between two atoms of one element moves easily. So a species' gain of Bader electrons overstates what the hole draws from the slab, most of all where its atom is bonded to the surface. A bond here is a distance within about 0.4 Å of the sum of two covalent radii.", "scale": "The calculation gives only differences, so each functional is made to match one measured line of each element, which no shift depends on: O 1s at 539.9 eV in H2O gas (as given by Ozaki et al., 2016); Hf 4f7/2 at 14.2 eV from the Fermi level in hafnium (as given by the X-Ray Data Booklet), with HSE06 made to match r²SCAN on HfCl4 gas instead. ", "known_errors": "Our lab check was on OH, water and small molecules on oxides, half of them on TiO₂. r²SCAN missed 14 measured shifts between two lines of one element in one sample by 0.30 eV on average, or 11% of their mean size (HSE06 by 0.31 eV and PBEsol by 0.29 eV), and by 1.1 at most, and had the right sign in 14 of the 14 of 0.2 eV or more. It missed 4 distances between lines of unlike elements by 0.34 eV on average, or 0.16% (HSE06 by 0.26 eV and PBEsol by 0.53 eV), and by 0.5 at most. That met our own marks. It had no case like this one, with such a species on this sort of substrate, so these values' errors may be larger. A transition metal's own line in a compound is less sure: r²SCAN missed 6 measured shifts of Ti, Cr, Fe and Co between gases by 0.45 eV on average, or 18% (HSE06 by 0.30 eV). The scale of Hf is set in a metallic crystal, and carries over to other materials less well. On such scales r²SCAN's binding energies of gases were off from measurements by -0.1 to +0.1 eV for Sn, -1.2 to -0.3 eV for Ti, -1.1 to -0.3 eV for Cr, +0.3 to +0.4 eV for Fe and +0.2 to +0.9 eV for Co (at most 0.3%), and no other element was tested. A distance between such a line and another element's has that error too, and shifts between like compounds should be surer. On the molecules by which we chose the PAW files, r²SCAN's shifts differed on average from those of all-electron PySCF, whose whole core relaxes, by 0.03 eV for O (2%; 8 molecules; 0.05 eV in the final-state part alone) and 0.04 eV for Hf (2%; 3 molecules; 0.25 eV in the final-state part alone). In tests on a few insulators and semiconductors, a line moved by 0.03 eV on average and 0.16 at most with the holes twice as far apart, at the same coverage (21 holes, in PBEsol); by 0.03 eV on average and 0.10 at most with a thicker slab (9 holes, in PBEsol); by 0.01 eV on average and 0.08 at most with a finer k-mesh (15 holes, in PBEsol); by 0.03 eV on average and 0.13 at most with a cutoff of 600 eV and exact projectors (9 holes, in r²SCAN). Between our thin slabs of one compound, the distance of the substrate's own lines from each other varies by up to about 0.4 eV (0.7 in SrTiO₃). No shift of a surface species from a free molecule was checked against measurements, and such a one also has the error of the face's vacuum level. The lines are for this coverage, and include the field of the species in the other cells. In three PBEsol tests outside metals, a quarter of the coverage moved a line by 0.14 to 0.37 eV, or 14 to 27% of the species' change to the vacuum level. A line also depends on its structure: bonds 0.02 Å shorter moved one molecule's Hf 4f by 0.22 eV.", "substrate": {"about": "Its own lines are of a hole on one atom near the clean slab's middle, which is only 5 Å under its outermost atoms, moved by their initial-state shifts to the mean of that element's atoms there.", "binding_energy_eV": {"Hf 4f7/2": {"r²SCAN": 21.77, "HSE06": 21.77, "PBEsol": 21.44}, "O 1s": {"r²SCAN": 535.61, "HSE06": 535.62, "PBEsol": 535.77}}, "standard_deviation_of_those_atoms'_levels_in_r²SCAN_eV": {"Hf": 0.26, "O": 0.36}, "electronic_permittivity_in_the_slab's_middle_in_r²SCAN": 4.4, "change_of_the_vacuum_level_from_the_clean_face's_in_r²SCAN_eV": -0.25}, "lines": [{"line": "O 1s", "atom": "O1", "which_is": "O in OH, bonded to H, and to Hf of the surface", "atoms_like_it_with_itself": 1, "bond_lengths_ang": {"H": [0.96], "surface Hf": [2.02]}, "hydrogen_bonds": ["accepted from O, 1.62 Å from the H"], "height_over_the_clean_face's_outermost_heavy_atom_ang": 0.1, "binding_energy_eV": {"r²SCAN": 536.76, "HSE06": 536.73, "PBEsol": 536.82}, "shifts": [{"from": "the substrate's own line", "eV": {"r²SCAN": 1.16, "HSE06": 1.11, "PBEsol": 1.05}, "initial-state_part_in_r²SCAN_eV": -0.01, "final-state_part_in_r²SCAN_eV": 1.17}, {"from": "free H2O's O bonded to 2 H", "eV": {"r²SCAN": -3.14, "HSE06": -3.17, "PBEsol": -3.08}, "initial-state_part_in_r²SCAN_eV": -0.03, "final-state_part_in_r²SCAN_eV": -3.11}], "in_r²SCAN": {"bader_charge_without_and_with_the_hole_e": [-1.26, -0.78], "species'_gain_of_bader_electrons_with_the_hole": 0.29, "correction_for_the_hole's_images_already_included_eV": 2.55}}, {"line": "Hf 4f7/2", "atom": "Hf2", "which_is": "surface Hf bonded to 5 O, and to O of the species", "atoms_like_it_with_itself": 1, "bond_lengths_ang": {"O": [1.98, 2.05, 2.15, 2.17, 2.24], "species O": [2.02]}, "height_over_the_clean_face's_outermost_heavy_atom_ang": -1.9, "binding_energy_eV": {"r²SCAN": 21.67, "HSE06": 21.66, "PBEsol": 21.34}, "shifts": [{"from": "the substrate's own line", "eV": {"r²SCAN": -0.1, "HSE06": -0.12, "PBEsol": -0.1}, "initial-state_part_in_r²SCAN_eV": -0.26, "final-state_part_in_r²SCAN_eV": 0.16}], "in_r²SCAN": {"bader_charge_without_and_with_the_hole_e": [2.61, 2.76], "correction_for_the_hole's_images_already_included_eV": 2.31}}, {"line": "O 1s", "atom": "O3", "which_is": "surface O bonded to H and 2 Hf", "atoms_like_it_with_itself": 1, "bond_lengths_ang": {"H": [1.01], "Hf": [2.12, 2.13]}, "hydrogen_bonds": ["donated to O, 1.62 Å from the H"], "height_over_the_clean_face's_outermost_heavy_atom_ang": 0.2, "binding_energy_eV": {"r²SCAN": 537.0, "HSE06": 537.02, "PBEsol": 537.03}, "shifts": [{"from": "the substrate's own line", "eV": {"r²SCAN": 1.39, "HSE06": 1.4, "PBEsol": 1.26}, "initial-state_part_in_r²SCAN_eV": 0.52, "final-state_part_in_r²SCAN_eV": 0.87}], "in_r²SCAN": {"bader_charge_without_and_with_the_hole_e": [-1.36, -0.85], "correction_for_the_hole's_images_already_included_eV": 2.54}}], "agreement_of_the_functionals": {"shifts_whose_sign_they_agree_on": 4, "shifts_whose_sign_they_disagree_on": 0, "their_mean_span": "0.09 eV, or 6% of the shifts' mean size"}, "clean_face's_top_atoms'_binding_energies_in_r²SCAN_eV": ["O bonded to 3 Hf, 2.7 Å deep: 535.61", "Hf bonded to 5 O, 0.8 Å deep: 21.31", "Hf bonded to 5 O, 1.9 Å deep: 21.94", "O bonded to 2 Hf, 0.5 Å deep: 534.55", "O bonded to 2 Hf, 0.4 Å deep: 535.39", "Hf bonded to 6 O, 1.3 Å deep: 21.36", "Hf bonded to 6 O, 2.1 Å deep: 22.14", "Hf bonded to 7 O, 2.2 Å deep: 22.02", "O bonded to 4 Hf, 2.2 Å deep: 536.06"], "structure": {"about": "In Å, with z along the outward normal. The atoms with lines are numbered, and the rest of the species and the slab's nearest atoms follow.", "cell_ang": [[11.045, 0.0, 0.0], [-0.301, 10.819, 0.0], [0.0, 0.0, 22.0]], "atoms": ["O1 0.00 0.00 0.00", "Hf2 -0.26 0.11 -2.00", "O3 2.56 -0.13 0.10", "H -0.42 0.67 0.55", "H 1.59 -0.06 0.33", "O 1.65 -0.03 -2.50", "O -0.58 -1.90 -2.16", "Hf 3.00 1.26 -1.44", "Hf 2.86 -1.97 -0.93", "O -1.16 1.99 -1.45", "O -2.21 0.04 -2.96", "O -0.09 1.08 -4.01", "O 4.19 -0.53 -1.95", "O 1.47 2.52 -1.54", "Hf -2.77 2.05 -2.65", "Hf -2.42 -2.05 -3.20", "Hf 1.85 0.89 -4.45", "O 1.34 -3.19 -0.56", "O -1.13 -1.57 -4.84", "O 4.27 2.68 -0.81", "O 4.52 -2.95 -0.55", "Hf -1.58 0.38 -5.29"]}, "run_times": ["the ground state of a slab in VASP, in PBEsol and then r²SCAN and then HSE06, with its answer to a field (96 atoms): 1,274 s on 16 vCPUs (Intel Xeon).", "a core hole of a slab in VASP, in PBEsol and then r²SCAN and then HSE06, 3 runs (96 atoms): 797 to 1,031 s each on 16 vCPUs (Intel Xeon)."]}